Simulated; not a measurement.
{"material": "amorphous Si₆₄Al₂₀Zr₁₆ oxide", "family": "silicate glasses and oxynitrides", "design": {"base": "Si", "second": "Al", "second_percent": 20, "third": "Zr", "third_percent": 16, "fourth": null, "fourth_percent": 0, "nitrogen": 0}, "nominal_atomic_percent": {"Al": 6.9, "O": 65.52, "Si": 22.07, "Zr": 5.52}, "method": "One cell of this glass, which learned potentials quenched from the melt and DFT then relaxed. One cell's values scatter about the glass's. Springs kept the hot anions from pairing. So fast a quench leaves more disorder than a real glass has, and the composition may really crystallise or unmix. VASP then calculated the cells in r²SCAN+rVV10 at one k-point, without spin. A cell counts as relaxed if no force is over 0.15 eV/Å. A learned potential proposes how the ions follow a strain or a field, and directions in which it slides are pinned. That can leave one cell's modulus a fifth too high. The moduli are Voigt's averages, an upper bound. Neighbours are counted within 1.32 times the cation's usual distance to its three nearest anions, and their means are over the cations. The mean bond length averages each kind of bond's median. The formation energy is from the elements' crystals and molecules, whose runs had their own cutoff and k-meshes, with no correction. The electrons' responses are plain r²SCAN's. The spectrum is of independent electrons on a finer mesh, with the empty bands raised by HSE06's shift. Tauc's line is fitted where α is 30,000 to 200,000 per cm, and no gap is given where it ends well below the cells' lowest transitions. The index is at 633 nm, from ε∞ in a finite field, with that spectrum's dispersion.", "check_against_measurements": {"summary": "Against measurements on dense films and bulk glasses of oxides and oxynitrides, this method's mean error, and its root-mean-square error in a change, were: density 1% low and 5% (45 cases); Young's modulus 18% low and 21% (29 cases); index 1% high and 3% (34 cases); dielectric constant κ 3% low and 37% (76 cases); Tauc gap 13% low and 23% (31 cases, and 1 with no value). Over amorphous materials of all sorts, they were 1% high and 2% for 50 bond lengths, and 1% high and 13% for 53 coordination numbers. No formation energy or thermal conductivity was compared.", "properties": {"density": {"bar": "met", "least_change_taken_as_resolved": "12%"}, "Young's modulus": {"bar": "missed, with an error in a change of 21% (23% among films), against a bar of 11% and 64% for predicting no change", "least_change_taken_as_resolved": "26%"}, "refractive index": {"bar": "missed, with an error in a change of 4.1% among films, against a bar of 3.5% and 19% for predicting no change", "least_change_taken_as_resolved": "7%"}, "dielectric constant κ": {"bar": "missed, with an error in a change of 37% (45% among films), against a bar of 15% and 90% for predicting no change", "least_change_taken_as_resolved": "57%"}, "Tauc gap": {"bar": "missed, with an error in a change of 23%, against a bar of 9% and 39% for predicting no change", "least_change_taken_as_resolved": "26%"}, "mean bond length": {"bar": "missed, with an error in a change of 2.7% among films, against a bar of 2% and 22% for predicting no change", "least_change_taken_as_resolved": "4%"}, "mean coordination number": {"bar": "missed, with an error in a change of 13% (15% among films), against a bar of 10% and 69% for predicting no change", "least_change_taken_as_resolved": "17%"}}}, "atoms_in_the_cell": {"Al": 8, "O": 66, "Si": 22, "Zr": 5}, "density_g_per_cm3": 2.433, "youngs_modulus_gpa": 51.255, "mean_coordination": 4.171, "mean_bond_length_angstrom": 1.72, "formation_energy_ev_per_atom": -3.07, "static_dielectric_constant": 5.422, "refractive_index": 1.522, "tauc_gap_ev": 5.817, "bulk_modulus_gpa": 31.7, "shear_modulus_gpa": 20.827, "electronic_dielectric_constant": 2.284, "hse06_gap_between_levels_at_gamma_ev": 5.702, "failures": [], "structure_from_the_learned_potential": {"cubic_cell_side_angstrom": 11.72, "positions_angstrom": {"Al": [[7.577, 6.356, 8.401], [2.49, 10.391, 11.341], [6.003, 0.127, 8.347], [5.02, 11.22, 11.226], [8.988, 3.79, 3.908], [6.989, 8.19, 10.25], [11.515, 5.566, 5.099], [3.228, 1.491, 1.099]], "O": [[6.539, 5.004, 8.574], [3.053, 3.341, 3.71], [2.067, 7.269, 7.19], [1.35, 4.915, 4.788], [3.554, 7.681, 9.413], [3.514, 11.609, 0.452], [5.454, 4.14, 6.328], [7.345, 9.857, 10.503], [8.362, 6.612, 6.897], [3.162, 7.323, 0.281], [4.801, 0.447, 9.677], [10.287, 3.618, 0.963], [10.437, 5.564, 10.004], [7.092, 0.783, 2.633], [4.492, 8.078, 6.951], [5.009, 11.04, 5.139], [0.864, 4.11, 2.257], [2.625, 2.287, 11.326], [5.684, 10.22, 7.906], [4.027, 5.645, 7.894], [10.535, 4.556, 4.079], [8.913, 9.777, 8.357], [6.214, 0.449, 0.228], [8.793, 0.756, 0.596], [4.523, 2.232, 1.956], [0.992, 5.533, 8.747], [2.015, 11.217, 9.873], [11.165, 6.927, 3.984], [1.67, 1.386, 1.975], [4.147, 9.626, 10.986], [9.946, 6.564, 0.675], [4.978, 1.775, 4.559], [8.297, 4.796, 11.424], [8.628, 4.722, 2.419], [11.608, 8.027, 8.407], [0.119, 11.116, 7.965], [10.645, 9.035, 5.698], [9.186, 2.092, 3.624], [10.61, 10.792, 1.143], [0.025, 11.554, 3.367], [11.33, 6.174, 6.651], [6.518, 6.247, 5.008], [6.553, 7.855, 8.544], [1.467, 9.236, 0.354], [5.683, 7.549, 11.154], [2.368, 1.072, 7.881], [2.308, 0.297, 4.463], [9.756, 11.108, 10.35], [6.894, 8.634, 6.052], [7.459, 0.651, 5.153], [7.461, 2.799, 0.986], [0.705, 2.333, 4.175], [5.562, 4.138, 3.68], [0.843, 6.863, 1.688], [0.768, 4.27, 11.03], [4.454, 3.273, 8.716], [7.587, 0.291, 8.988], [5.388, 0.995, 6.926], [7.791, 3.967, 5.12], [9.174, 11.201, 3.482], [11.304, 1.226, 11.524], [0.807, 6.964, 10.866], [8.297, 6.954, 10.053], [8.731, 7.677, 4.456], [2.528, 10.401, 7.233], [10.564, 9.136, 3.065]], "Si": [[7.65, 7.259, 5.589], [10.521, 10.702, 2.749], [1.169, 0.937, 3.506], [8.376, 10.734, 9.563], [5.9, 8.774, 7.311], [0.63, 6.743, 7.72], [7.322, 1.191, 1.082], [6.341, 4.624, 5.042], [9.278, 6.013, 11.033], [10.14, 0.127, 0.014], [8.629, 3.911, 1.021], [4.568, 2.89, 3.426], [3.526, 7.163, 7.864], [1.535, 7.611, 0.442], [4.163, 7.941, 10.893], [10.255, 8.231, 4.356], [1.495, 3.719, 3.762], [8.284, 0.796, 3.736], [0.335, 5.578, 10.207], [5.88, 0.691, 5.361], [5.173, 4.511, 7.883], [1.67, 11.297, 8.299]], "Zr": [[11.003, 5.69, 2.19], [10.698, 9.524, 7.59], [3.392, 11.707, 6.04], [0.438, 2.839, 0.586], [3.382, 1.88, 9.501]]}}, "structure_relaxed_by_dft": {"cubic_cell_side_angstrom": 11.698, "positions_angstrom": {"Al": [[7.572, 6.355, 8.386], [2.472, 10.375, 11.335], [5.985, 0.148, 8.336], [5.003, 11.192, 11.199], [8.973, 3.778, 3.904], [6.964, 8.177, 10.233], [11.494, 5.551, 5.107], [3.222, 1.486, 1.103]], "O": [[6.534, 5.001, 8.543], [3.057, 3.333, 3.713], [2.055, 7.258, 7.149], [1.348, 4.898, 4.8], [3.521, 7.685, 9.379], [3.505, 11.587, 0.454], [5.43, 4.129, 6.304], [7.313, 9.846, 10.487], [8.36, 6.628, 6.887], [3.138, 7.298, 0.266], [4.78, 0.449, 9.656], [10.27, 3.61, 0.965], [10.412, 5.551, 9.978], [7.084, 0.778, 2.623], [4.488, 8.067, 6.924], [5.025, 11.007, 5.123], [0.862, 4.09, 2.267], [2.597, 2.28, 11.317], [5.657, 10.22, 7.89], [4.018, 5.638, 7.879], [10.514, 4.548, 4.082], [8.863, 9.747, 8.33], [6.2, 0.439, 0.218], [8.782, 0.746, 0.584], [4.52, 2.245, 1.934], [0.999, 5.535, 8.737], [2.004, 11.211, 9.869], [11.16, 6.908, 3.991], [1.674, 1.382, 1.989], [4.125, 9.608, 10.963], [9.931, 6.549, 0.683], [5.007, 1.777, 4.521], [8.28, 4.793, 11.401], [8.597, 4.708, 2.421], [11.59, 8.029, 8.407], [0.102, 11.115, 7.95], [10.641, 9.02, 5.684], [9.18, 2.087, 3.603], [10.607, 10.77, 1.132], [0.032, 11.521, 3.375], [11.287, 6.161, 6.656], [6.506, 6.248, 5.011], [6.541, 7.849, 8.523], [1.453, 9.224, 0.376], [5.656, 7.52, 11.115], [2.37, 1.059, 7.862], [2.325, 0.284, 4.472], [9.742, 11.067, 10.321], [6.89, 8.646, 6.036], [7.465, 0.646, 5.149], [7.444, 2.791, 0.971], [0.712, 2.318, 4.192], [5.561, 4.15, 3.66], [0.853, 6.829, 1.703], [0.773, 4.278, 11.029], [4.457, 3.25, 8.692], [7.571, 0.304, 8.976], [5.373, 0.996, 6.905], [7.78, 3.961, 5.118], [9.165, 11.168, 3.468], [11.291, 1.224, 11.485], [0.773, 6.968, 10.858], [8.283, 6.955, 10.035], [8.722, 7.669, 4.437], [2.519, 10.349, 7.253], [10.558, 9.104, 3.044]], "Si": [[7.641, 7.266, 5.578], [10.514, 10.672, 2.734], [1.181, 0.922, 3.521], [8.35, 10.715, 9.543], [5.89, 8.773, 7.293], [0.624, 6.742, 7.707], [7.309, 1.181, 1.068], [6.33, 4.623, 5.031], [9.261, 6.012, 11.013], [10.129, 0.12, 0.001], [8.612, 3.903, 1.017], [4.574, 2.896, 3.406], [3.512, 7.158, 7.835], [1.521, 7.599, 0.453], [4.138, 7.924, 10.86], [10.249, 8.213, 4.343], [1.498, 3.705, 3.77], [8.279, 0.787, 3.725], [0.33, 5.575, 10.194], [5.879, 0.69, 5.34], [5.162, 4.501, 7.862], [1.657, 11.275, 8.293]], "Zr": [[10.993, 5.671, 2.194], [10.665, 9.517, 7.58], [3.408, 11.637, 6.054], [0.453, 2.822, 0.586], [3.358, 1.878, 9.489]]}}, "run_times": ["melt and quench on the learned potential PET-MAD-S 1.6 (with VASP's single points, to correct its pressure), 6 runs (99 to 101 atoms): 4,527 to 10,462 s each on 4 vCPUs (AMD EPYC).", "r²SCAN+rVV10 relaxation in VASP, 6 runs (99 to 101 atoms): 376 to 581 s each on 16 vCPUs (AMD EPYC, Intel Xeon).", "r²SCAN response to a field in VASP, 4 runs (99 to 101 atoms): 885 to 2,174 s each on 16 vCPUs (AMD EPYC, Intel Xeon).", "r²SCAN response to a field in VASP (again, by damped steps, as the Born charges had missed their sum rule), 2 runs (99 to 101 atoms): 2,501 to 3,018 s each on 16 vCPUs (AMD EPYC).", "r²SCAN+rVV10 force constants in VASP, 4 runs (99 to 101 atoms): 463 to 2,223 s each on 16 vCPUs (AMD EPYC, Intel Xeon).", "r²SCAN+rVV10 elastic constants in VASP, 4 runs (99 to 101 atoms): 698 to 1,278 s each on 16 vCPUs (AMD EPYC, Intel Xeon).", "HSE06 levels in VASP, 4 runs (99 to 101 atoms): 152 to 417 s each on 16 vCPUs (AMD EPYC).", "r²SCAN optical spectrum in VASP, 4 runs (99 to 101 atoms): 502 to 948 s each on 16 vCPUs (AMD EPYC, Intel Xeon).", "r²SCAN+rVV10 elastic constants in VASP, with no result, 2 runs: 1,291 to 1,308 s each on 16 vCPUs (AMD EPYC)."]}